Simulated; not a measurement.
{"formula": "Y3Ga5ZrO14", "space_group": "P321", "property": "piezoelectric response", "method": {"name": "r²SCAN, from the Berry phases and stresses of strained cells, the Born charges and the vibrations at Γ, at 0 K", "program": "dft", "known_error": "In our tests of r²SCAN on three crystals like wurtzite, d₃₃ was 2 to 20% from the measured one, and a soft crystal's coefficients, or those whose electrons' and atoms' parts largely cancel, can be much further off."}, "notes": ["The remaining notes are on the crystal's structure and ground state.", "The gap in r²SCAN is typically 20 to 30% too narrow, by our tests."], "structure": {"cell": {"a": 8.015, "c": 5.097}, "sites": [["Y", "3e", 0.4256, 0, 0], ["Ga", "2d", "1/3", "2/3", 0.4641], ["Ga", "3f", 0.7533, 0, 0.5], ["Zr", "1a", 0, 0, 0], ["O", "2d", "1/3", "2/3", 0.8182], ["O", "6g", 0.072, 0.2333, 0.7507], ["O", "6g", 0.1338, 0.6718, 0.2873]], "relaxed_in": "r²SCAN", "starting_structure": "a guess, made by putting other elements into another crystal's structure, and relaxing or resizing it with learned potentials"}, "values": {"largest_longitudinal_e_C_per_m2": null, "largest_longitudinal_d_pC_per_N": null, "largest_shear_d_pC_per_N": null, "size_of_hydrostatic_d_pC_per_N": null, "largest_longitudinal_g_mV_m_per_N": null, "largest_thickness_coupling_k2_percent": null, "largest_shear_thickness_coupling_k2_percent": null, "largest_clamped_film_e31f_C_per_m2": null, "largest_harvesting_figure_GPa": null, "e_C_per_m2": null, "d_pC_per_N": null}, "ground_state": {"method": "r²SCAN", "program": "dft", "energy_above_hull_meV_per_atom": 80, "magnetic_order": "none"}, "notes_on_the_results": {"notes": ["No reliable coefficients were found. A vibration at Γ is imaginary, at 46i cm⁻¹, so in r²SCAN the crystal would distort, unless zero-point motion or heat holds it. The response to a strain is given only at a minimum. That vibration's kinetic energy is 65% O and 32% Y. Moving the atoms along the vibration at 46i cm⁻¹ would lower the space group to P3."]}, "run_times": {"this_property": ["r²SCAN DFPT Γ-point phonons, permittivity and Born charges with their ground state (23 atoms, 36 k-points, further k-points of its own for the field's response): 93 s on 16 vCPUs (Intel Xeon)."]}}